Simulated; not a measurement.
{"formula": "AgAsSeS", "space_group": "Pm", "property": "surface energy and work function", "of": {"face": "(1 0 0)", "terminations": ["S, with As at 0.09 Å beneath it as cut", "Ag, with Se at 0.36 Å beneath it as cut"]}, "method": {"name": "r²SCAN on a slab", "program": "dft", "known_error": "In our r²SCAN tests, work functions were 0.2 eV too low on average and up to 0.7 (37 faces of 16 crystals), and five elements' mean surface energies within 21% of measurement; compounds' are untested."}, "notes": ["The surface stress is rough: in our test on one face of a metal, it went from 0.8 to 1.9 N/m with the mesh and the thickness.", "The cut breaks 8.9 Ag–S (2.70 Å) bonds per nm², for the two new faces together.", "The slab's two sides differ, so its energy and stress are their means, and any pair of numbers is in the order of the terminations.", "The slab is bare and stoichiometric. A learned potential (PET-OMat) chose its cut and starting positions, from which r²SCAN relaxed it, with its middle held. A reconstruction may have been missed, and no other thickness was tried.", "The remaining notes are on the crystal's structure and ground state.", "r²SCAN puts Cu's and Ag's filled d levels too high, so such a compound's gap is typically 0.6 to 1.1 eV too narrow, and can close."], "caution": "Some of these results are doubtful; see the notes after them.", "structure": {"cell": {"a": 3.994, "b": 3.764, "c": 5.938, "beta": 94.25}, "sites": [["Ag", "1a", 0, 0, 0], ["As", "1b", 0.5032, 0.5, 0.538], ["Se", "1a", 0.0914, 0, 0.4492], ["S", "1b", 0.5257, 0.5, 0.9071]], "relaxed_in": "r²SCAN", "starting_structure": "a calculated one from the Alexandria database", "slab": {"atoms": 16, "thickness_A": 15.9, "surface_cell": {"a": 3.76, "b": 5.94, "gamma": 90.0}}}, "values": {"mean_surface_energy_J_per_m2": 0.27, "work_function_eV": [5.43, 3.98], "mean_tensile_surface_stress_averaged_over_directions_N_per_m": -0.4, "outer_atoms_move_out_from_slab_middle_A": [{"S": -0.24}, {"Ag": -0.85}]}, "ground_state": {"method": "r²SCAN", "program": "dft", "energy_above_hull_meV_per_atom": 23, "magnetic_order": "none"}, "notes_on_the_results": {"notes": ["The slab has a gap of 0.16 eV, at whose middle the Fermi level is taken.", "The atoms of so soft a crystal can stay where the learned potential left them, with forces under the limit, so the outer atoms' moves are unsure.", "Another cut of this face, which the learned potential puts about as low or lower, wasn't calculated to the end or failed a check."]}, "run_times": {"this_property": ["The learned potential PET-OMat, first guess at the structure, which DFT may not use (4 atoms): 8 s on 4 vCPUs (AMD EPYC).", "The learned potential PET-OMat, screening and relaxations of candidate slabs, 3 runs (at most 112 atoms): from 45 s (1 face) to 3.4 min (12 faces) on 16 vCPUs, summing to 6.0 min.", "r²SCAN relaxation in a fixed cell, 5 runs (cell with vacuum): from 58 s (32 atoms, 35 k-points, 6 steps) to 5.2 min (32 atoms, 36 k-points, 9 steps) on 16 vCPUs, summing to 12 min.", "r²SCAN single point, 10 runs: from 14 s (8 atoms, 1,088 k-points) to 77 s (32 atoms, 64 k-points, cell with vacuum) on 16 vCPUs, summing to 6.2 min.", "r²SCAN single point with band energies, 3 runs (cell with vacuum): from 24 s (16 atoms, 150 k-points, bands at 33 k-points) to 91 s (32 atoms, 70 k-points, bands at 29 k-points) on 16 vCPUs (AMD EPYC), summing to 3.1 min.", "Together these used 7.2 vCPU-hours.", "These runs were for 5 cuts of its faces together."]}}